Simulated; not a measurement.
{"formula": "LiNiPdF6", "space_group": "P4_2nm", "property": "band gap", "method": {"name": "HSE06, without phonons or spin–orbit coupling", "program": "dft", "known_error": "In our tests on 44 magnetic insulators of 3d metals, HSE06 missed the measured gap, mostly an edge of absorption, by 0.7 eV on average, and was usually too wide."}, "notes": ["Whether the gap is direct is judged in the zone of the magnetic cell, which is twice as large as the crystal's primitive cell and folds its bands.", "Excitations within a partly filled d shell can absorb light far below this gap.", "The remaining notes are on the crystal's structure and ground state.", "r²SCAN+U can choose the wrong magnetic order, or give one to a crystal that really has none."], "caution": "The crystal's structure or ground state is in some doubt; see the notes after the results.", "values": {"band_gap_eV": 2.63, "gap_type": "direct", "least_direct_gap_eV": 2.63, "sizes_of_the_largest_moments_within_atomic_spheres_μB": {"Ni": 1.74, "Pd": 0.63}}, "structure": {"cell": {"a": 4.635, "c": 9.433}, "sites": [["Li", "2a", 0, 0, 0], ["Ni", "2a", 0, 0, 0.3357], ["Pd", "2a", 0, 0, 0.6695], ["F", "4c", 0.1975, 0.1975, 0.4981], ["F", "4c", 0.1999, 0.1999, 0.8381], ["F", "4c", 0.1983, 0.1983, 0.1704]], "relaxed_in": "r²SCAN+U (U = 2.4 eV on Ni)", "starting_structure": "a calculated one from the Alexandria database"}, "ground_state": {"method": "r²SCAN+U", "program": "dft", "energy_above_hull_meV_per_atom": 23, "band_gap_eV": 0.95, "magnetic_order": "antiferromagnetic"}, "notes_on_the_results": {"notes": ["The remaining notes are on the crystal's structure and ground state.", "In its magnetic order, a distortion strains the crystal by up to 1.8% and shifts atoms by up to 0.10 Å, which is averaged out in the structure that is given."]}, "run_times": {"this_property": ["HSE06 single point with band energies (36 atoms, 30 k-points, bands at 6 k-points, spin-polarised): 97 s on 32 vCPUs (Intel Xeon)."]}}